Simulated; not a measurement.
{"material": "amorphous SiO₂/largely crystalline HfO₂ with an oxide layer of 75% Sn and 25% Lu", "family": "dipole layers between amorphous silica and largely crystalline hafnia", "design": {"dopant": "Lu", "codopant": "Sn", "share": 75}, "added_cations_1e14_per_cm2": {"Lu": 1.81, "Sn": 5.44}, "method": "Learned potentials made this structure. NEP89 quenched the two films, and PET-MAD relaxed them, and then, with every mass set to 25 u, melted the middle of the stack at 5000 K, held it at 3200 K for 4.5 ps, cooled it to 1400 K in 9 ps and then to 100 K, and relaxed it. r²SCAN at 500 eV (PAW, Γ point, dipole correction) then relaxed it for up to 12 steps, towards 0.12 eV/Å. Atoms tagged 0 stayed where the potentials put them, and those tagged 2 moved as one body. The undoped stacks' and crystalline oxides' values were calculated beforehand in the DFT code, with the same PAW files. A threshold shift is the vacuum step of a blank, which is the same stack with a layer of HfO₂, less this stack's.", "check_against_measurements": "This method missed its check: for six elements, differences between mean shifts were 0.32 V off, where 0.25 was allowed and predicting no change gives 0.44. That supports a large change's direction, and not its size. The other quantities are unchecked. No measured shift was compared for Lu. No measured shift was compared for Sn.", "limits": "There is no silicon channel, gate metal or fixed charge, and the layer was put at the interface by hand. The potentials have no explicit long-range electrostatics. PET-MAD's energies favour large dipoles more than r²SCAN's do, so it probably exaggerates differences between layers. The slab's free faces can set its gap. The melt's height is fixed by an assumed volume for each oxide, which the added thickness mostly repeats.", "note": "This is one small glass. Its step scatters from glass to glass by 0.6 to 1.2 V, depending on the layer, so only the mean of many is a prediction. A state's shares are as the DFT code divides it among the atoms, and another division would give other shares.", "zero_of_the_shifts": "The blank only adds HfO₂ to HfO₂, which should shift nothing, yet its vacuum step lies 0.26 ± 0.05 V from that of the stack with no layer, for an unknown cause. So the zero of these shifts is unsure by about that much, and those from the blank were mostly more negative than the measured ones. This layer's mean shift is negative from the blank and positive from the stack with no layer, so the calculation doesn't show which way it moves a threshold.", "threshold_shift_of_all_cells_V": {"mean": -0.09, "standard_error": 0.071, "cells": 122, "mean_from_the_stack_with_no_layer": 0.162}, "r2SCAN": {"vacuum_step_hafnia_less_silica_eV": -1.385, "slab_gap_eV": 2.534, "highest_filled_state_shares": {"Si": 0.01, "O": 0.95, "Hf": 0.03, "Lu": 0.01, "Sn": 0.01}, "lowest_empty_state_shares": {"Si": 0.02, "O": 0.57, "Hf": 0.02, "Lu": 0.02, "Sn": 0.37}, "threshold_shift_V": 0.534, "largest_force_left_eV_per_angstrom": 1.916, "dopants": {"Lu": {"effective_coordination_number": 5.22, "oxygen_bond_angstrom": 2.251, "share_of_its_oxygens_on_Si": 0.0, "share_of_its_oxygens_on_Hf": 0.92}, "Sn": {"effective_coordination_number": 4.79, "oxygen_bond_angstrom": 2.013, "share_of_its_oxygens_on_Si": 0.28, "share_of_its_oxygens_on_Hf": 0.68}}, "Si_O_Si_bridges": 43, "oxygens_on_one_Si": 10, "O_O_bonds": 0}, "structure_from_the_learned_potentials": {"cell_angstrom": [10.5, 10.5, 29.0], "elements": "Si O Si O O O O O O Si O O O O Si Si O Si O Si O O O O Si O Si Si O O Si O O Si Si Si O O O Si O Si O O O Si Si Si Si O O O O O O O O O O O Si Si O O Si O O Si O O O O O O O Hf Hf O O Hf O O O Hf O O Hf O Hf O O Hf O Hf O O Hf Hf O O Hf O O Hf O O O O Hf Hf Hf O O O O O Hf O Hf O O O O O O O O Hf Hf O O O Hf Hf Hf O O O O O O Hf Hf O O O O O Lu O O Lu Sn Sn O O Sn Sn O O O O Sn Sn O O O", "tags": "00010100001101010001111001111001111101100101001000011001000111011110001111212111112121212121211111221211212122221112212222211211122122121222122211111111111111111111111", "positions_angstrom": [[9.522, 5.212, 6.3], [1.116, 10.161, 7.51], [8.882, 2.516, 6.293], [2.68, 3.007, 12.597], [2.77, 6.05, 5.467], [4.707, 1.441, 12.972], [8.828, 3.955, 5.516], [6.67, 3.954, 8.866], [2.35, 8.626, 5.585], [1.227, 9.735, 5.921], [10.008, 6.859, 10.181], [4.548, 6.003, 12.724], [7.623, 1.512, 6.026], [2.225, 0.642, 13.924], [9.323, 7.994, 6.24], [3.392, 4.43, 9.075], [2.025, 3.406, 5.205], [4.542, 7.228, 8.75], [2.175, 1.933, 7.256], [1.632, 3.856, 11.667], [8.892, 1.216, 10.405], [0.67, 1.637, 9.385], [2.203, 4.266, 10.173], [5.944, 7.46, 7.932], [6.15, 8.318, 6.552], [0.291, 2.922, 11.529], [7.197, 8.529, 11.677], [10.452, 8.07, 9.24], [2.773, 0.117, 9.368], [8.635, 5.38, 7.668], [1.447, 2.0, 5.798], [9.764, 9.429, 9.718], [6.133, 2.088, 10.796], [8.442, 10.338, 9.644], [8.83, 6.058, 10.941], [0.167, 6.047, 13.259], [1.71, 0.561, 5.078], [4.256, 3.098, 9.299], [5.058, 4.066, 15.54], [3.375, 7.465, 6.036], [9.518, 6.581, 5.457], [6.126, 2.081, 12.434], [7.717, 8.217, 6.132], [4.308, 5.761, 9.383], [3.365, 7.484, 7.661], [2.111, 4.739, 6.181], [2.746, 9.135, 10.029], [8.258, 4.146, 8.643], [6.875, 0.624, 7.192], [3.033, 4.495, 7.477], [9.944, 7.774, 7.746], [7.322, 1.124, 12.936], [9.267, 5.769, 12.454], [5.924, 9.937, 6.644], [8.842, 2.826, 7.891], [0.5, 0.255, 11.733], [4.935, 7.755, 5.58], [0.576, 4.932, 6.68], [10.242, 9.147, 5.551], [2.659, 9.064, 11.67], [10.453, 1.481, 10.846], [5.794, 2.656, 9.328], [5.98, 1.523, 8.184], [7.491, 7.018, 11.051], [3.274, 1.866, 13.606], [8.708, 4.641, 10.13], [7.247, 9.579, 10.418], [1.67, 0.915, 8.408], [10.326, 1.927, 5.921], [8.086, 10.448, 8.037], [1.546, 8.229, 9.45], [0.517, 7.631, 13.271], [0.776, 2.635, 16.251], [5.739, 8.677, 12.365], [1.414, 4.744, 23.918], [3.202, 8.351, 16.109], [8.419, 6.189, 22.388], [2.402, 5.969, 15.706], [10.055, 5.064, 17.496], [1.001, 9.603, 13.28], [1.583, 1.163, 20.35], [4.718, 1.118, 20.275], [6.662, 2.353, 21.912], [10.268, 5.56, 19.349], [1.408, 2.3, 23.855], [8.41, 9.16, 20.473], [3.163, 3.596, 23.494], [1.594, 6.146, 20.24], [6.664, 3.603, 23.498], [7.554, 3.557, 18.508], [4.917, 9.995, 23.914], [3.149, 0.012, 19.575], [10.161, 7.596, 21.897], [10.232, 1.895, 19.743], [6.905, 7.372, 18.578], [1.865, 8.949, 19.801], [6.209, 0.25, 16.813], [6.8, 3.449, 16.562], [6.667, 10.323, 22.101], [8.42, 10.001, 23.912], [6.467, 2.051, 19.569], [3.167, 5.067, 22.102], [4.907, 6.315, 20.281], [6.609, 8.751, 19.917], [10.164, 10.322, 22.091], [8.408, 5.662, 20.238], [3.162, 2.346, 21.906], [7.333, 5.32, 15.287], [4.917, 0.938, 22.392], [10.167, 8.85, 23.48], [1.415, 0.934, 22.38], [10.156, 2.35, 21.901], [4.999, 6.922, 15.57], [2.953, 8.526, 14.138], [2.891, 1.349, 18.113], [8.415, 2.308, 23.864], [4.917, 6.186, 22.391], [5.248, 3.699, 19.86], [3.169, 8.848, 23.484], [6.677, 7.601, 21.906], [3.171, 7.594, 21.902], [3.169, 10.319, 22.094], [4.911, 4.747, 23.922], [7.34, 1.628, 15.733], [7.302, 9.305, 15.738], [1.417, 7.553, 23.85], [4.507, 8.981, 19.804], [2.107, 1.205, 16.204], [10.245, 9.012, 19.786], [8.427, 7.557, 23.863], [6.666, 5.074, 22.109], [6.677, 10.449, 18.715], [8.415, 0.942, 22.386], [1.416, 6.181, 22.384], [6.513, 5.272, 19.476], [4.91, 2.304, 23.868], [10.116, 7.455, 18.715], [4.922, 7.554, 23.861], [8.416, 4.751, 23.919], [10.166, 5.068, 22.098], [3.457, 7.162, 17.831], [6.672, 8.851, 23.49], [10.163, 3.597, 23.49], [1.418, 9.995, 23.905], [6.303, 3.612, 12.932], [8.249, 8.893, 12.841], [4.2, 8.347, 9.881], [1.332, 5.258, 12.397], [6.925, 7.14, 16.42], [3.434, 2.259, 15.177], [10.083, 10.36, 14.442], [2.996, 3.165, 19.585], [4.021, 5.398, 16.754], [4.007, 7.886, 12.628], [2.791, 4.274, 17.813], [4.546, 9.752, 16.562], [5.767, 5.155, 14.01], [0.962, 4.619, 16.202], [8.338, 1.537, 20.295], [5.661, 2.094, 17.602], [10.233, 0.195, 18.74], [5.91, 5.276, 17.569], [8.157, 10.379, 14.199], [3.186, 7.361, 19.792], [0.69, 3.609, 19.517], [1.829, 9.69, 16.417], [10.441, 5.295, 14.662]]}, "structure_after_r2SCAN": {"cell_angstrom": [10.5, 10.5, 29.0], "elements": "Si O Si O O O O O O Si O O O O Si Si O Si O Si O O O O Si O Si Si O O Si O O Si Si Si O O O Si O Si O O O Si Si Si Si O O O O O O O O O O O Si Si O O Si O O Si O O O O O O O Hf Hf O O Hf O O O Hf O O Hf O Hf O O Hf O Hf O O Hf Hf O O Hf O O Hf O O O O Hf Hf Hf O O O O O Hf O Hf O O O O O O O O Hf Hf O O O Hf Hf Hf O O O O O O Hf Hf O O O O O Lu O O Lu Sn Sn O O Sn Sn O O O O Sn Sn O O O", "tags": "00010100001101010001111001111001111101100101001000011001000111011110001111212111112121212121211111221211212122221112212222211211122122121222122211111111111111111111111", "positions_angstrom": [[9.522, 5.212, 6.3], [1.116, 10.161, 7.51], [8.882, 2.516, 6.293], [2.633, 3.191, 12.262], [2.77, 6.05, 5.467], [4.663, 2.138, 13.222], [8.828, 3.955, 5.516], [6.67, 3.954, 8.866], [2.35, 8.626, 5.585], [1.227, 9.735, 5.921], [9.861, 7.021, 10.192], [4.677, 6.128, 12.458], [7.623, 1.512, 6.026], [2.353, 1.012, 13.967], [9.323, 7.994, 6.24], [3.38, 4.468, 9.038], [2.025, 3.406, 5.205], [4.542, 7.228, 8.75], [2.175, 1.933, 7.256], [1.533, 4.048, 11.445], [8.888, 1.236, 10.444], [0.659, 1.665, 9.356], [2.046, 4.365, 9.934], [5.944, 7.46, 7.932], [6.15, 8.318, 6.552], [0.195, 3.092, 11.413], [7.29, 8.582, 11.732], [10.476, 8.13, 9.218], [2.766, 0.118, 9.358], [8.635, 5.38, 7.668], [1.447, 2.0, 5.798], [9.917, 9.572, 9.639], [5.985, 2.123, 10.809], [8.516, 10.361, 9.619], [8.834, 6.082, 10.994], [0.356, 6.181, 13.207], [1.71, 0.561, 5.078], [4.219, 3.131, 9.288], [5.41, 4.512, 15.063], [3.375, 7.465, 6.036], [9.518, 6.581, 5.457], [6.084, 2.263, 12.401], [7.717, 8.217, 6.132], [4.321, 5.766, 9.386], [3.365, 7.484, 7.661], [2.111, 4.739, 6.181], [2.77, 9.132, 10.004], [8.258, 4.146, 8.643], [6.875, 0.624, 7.192], [3.033, 4.495, 7.477], [9.944, 7.774, 7.746], [7.097, 1.077, 12.858], [9.42, 5.867, 12.468], [5.924, 9.937, 6.644], [8.842, 2.826, 7.891], [0.56, 0.427, 11.778], [4.935, 7.755, 5.58], [0.576, 4.932, 6.68], [10.242, 9.147, 5.551], [2.705, 9.114, 11.636], [10.464, 1.581, 10.823], [5.749, 2.671, 9.309], [5.98, 1.523, 8.184], [7.426, 6.953, 11.323], [3.1, 2.427, 13.592], [8.699, 4.704, 10.129], [7.391, 9.468, 10.365], [1.67, 0.915, 8.408], [10.326, 1.927, 5.921], [8.086, 10.448, 8.037], [1.573, 8.188, 9.462], [0.654, 7.789, 13.334], [0.761, 3.137, 16.828], [5.851, 8.853, 12.409], [1.99, 5.582, 23.421], [3.722, 9.012, 15.905], [8.996, 7.027, 21.89], [2.788, 6.328, 15.198], [10.679, 5.74, 17.154], [1.251, 9.764, 13.273], [2.147, 1.987, 19.825], [5.24, 1.938, 19.77], [7.238, 3.191, 21.415], [10.863, 6.307, 18.964], [1.984, 3.138, 23.358], [8.976, 9.95, 19.901], [3.739, 4.434, 22.997], [2.181, 6.97, 19.794], [7.24, 4.441, 23.001], [8.073, 4.317, 17.984], [5.493, 10.832, 23.417], [3.702, 0.773, 19.114], [10.737, 8.434, 21.4], [10.866, 2.704, 18.864], [7.408, 8.079, 18.035], [2.446, 9.713, 19.416], [6.616, 0.965, 16.468], [7.26, 4.083, 16.105], [7.243, 11.161, 21.604], [8.996, 10.839, 23.415], [7.067, 2.832, 19.134], [3.743, 5.905, 21.605], [5.514, 7.144, 19.796], [7.18, 9.446, 19.428], [10.74, 11.16, 21.594], [8.937, 6.461, 19.748], [3.738, 3.184, 21.409], [7.679, 5.86, 14.745], [5.494, 1.776, 21.895], [10.743, 9.688, 22.983], [1.991, 1.772, 21.882], [10.732, 3.188, 21.403], [5.296, 7.612, 15.112], [3.12, 8.942, 14.003], [3.281, 1.902, 17.545], [8.992, 3.146, 23.367], [5.494, 7.023, 21.894], [5.84, 4.489, 19.429], [3.745, 9.686, 22.987], [7.254, 8.439, 21.408], [3.747, 8.432, 21.405], [3.745, 11.157, 21.597], [5.487, 5.584, 23.425], [7.84, 2.25, 15.402], [7.606, 9.865, 15.521], [1.993, 8.391, 23.353], [5.073, 9.735, 19.248], [1.838, 1.532, 16.211], [10.84, 9.761, 19.295], [9.003, 8.395, 23.366], [7.242, 5.912, 21.612], [7.192, 11.211, 18.321], [8.991, 1.78, 21.889], [1.992, 7.018, 21.886], [7.06, 6.041, 18.947], [5.486, 3.141, 23.371], [10.712, 8.196, 18.288], [5.498, 8.392, 23.364], [8.992, 5.589, 23.422], [10.742, 5.906, 21.601], [3.896, 7.682, 17.419], [7.248, 9.689, 22.993], [10.739, 4.435, 22.993], [1.994, 10.832, 23.408], [6.683, 3.717, 12.655], [8.424, 9.007, 12.812], [4.233, 8.375, 9.854], [1.398, 5.508, 12.113], [7.284, 7.703, 15.898], [2.662, 3.137, 14.986], [10.346, 10.668, 14.447], [3.553, 3.93, 19.23], [4.443, 5.941, 16.209], [4.132, 7.984, 12.645], [3.238, 4.829, 17.35], [4.934, 10.466, 16.288], [6.225, 5.458, 13.448], [1.565, 4.955, 16.025], [9.017, 2.34, 19.679], [6.107, 2.826, 17.21], [11.059, 0.838, 18.061], [6.324, 5.944, 17.047], [8.478, 10.672, 13.954], [3.758, 8.126, 19.339], [1.368, 4.459, 19.293], [2.121, 10.062, 16.272], [10.824, 5.172, 14.476]]}, "run_times": ["melt and quench of 2 cells with the learned potential PET-MAD, 64 runs (167 atoms): 2,305 to 6,877 s each on 4 vCPUs (AMD EPYC, Intel Xeon).", "r²SCAN relaxation, 128 runs (167 atoms): 154 to 1,148 s each on 16 vCPUs (AMD EPYC, Intel Xeon).", "HSE06 single point, 4 runs (167 atoms): 559 to 958 s each on 16 vCPUs (AMD EPYC, Intel Xeon)."]}